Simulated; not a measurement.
{"material": "amorphous Al₃₉Hf₃₇Nb₂₄ oxide", "nominal_atomic_percent": {"Al": 13.33, "Hf": 12.65, "Nb": 8.21, "O": 65.81}, "how_its_cells_were_made": "The learned potential PET-MAD-S 1.6 cooled 6 melts of about 102 atoms (starting temperature 3900 to 4500 K) at 85 to 99 K/ps, with its pressure corrected to DFT's, to 45% of their starting temperature, and then to 300 K in a few ps. VASP, in r²SCAN+rVV10 without spin, then relaxed each glass's atoms and volume at 0 K. Springs kept the hot anions from pairing. So fast a quench leaves more disorder than a real glass has, and the composition may really crystallise or unmix.", "cell": "Number 5 of 6. One cell's values scatter about the glass's.", "atoms_in_the_cell": {"Al": 13, "Hf": 12, "Nb": 9, "O": 66}, "structure": {"method": "A learned potential's quench, last relaxed in r²SCAN+rVV10 by our DFT code.", "cubic_cell_side_angstrom": 10.536, "positions_angstrom": {"Al": [[5.51, 6.67, 8.68], [1.01, 4.38, 8.06], [0.65, 9.93, 0.6], [3.85, 7.4, 6.18], [6.09, 5.23, 4.98], [9.56, 1.78, 7.66], [5.1, 9.58, 7.65], [1.24, 7.09, 10.14], [5.87, 3.87, 1.36], [10.22, 9.44, 3.66], [4.07, 4.49, 7.44], [2.61, 0.61, 2.11], [0.41, 6.4, 3.13]], "Hf": [[10.27, 7.2, 6.43], [1.34, 2.17, 10.22], [7.81, 7.37, 3.99], [9.41, 4.0, 5.46], [3.15, 4.96, 0.09], [4.85, 9.92, 4.74], [4.64, 1.82, 9.54], [0.69, 3.01, 2.5], [5.98, 7.02, 1.45], [4.03, 9.33, 0.07], [6.95, 3.61, 8.4], [2.89, 8.02, 2.84]], "Nb": [[2.09, 5.13, 5.11], [7.52, 0.31, 10.05], [7.79, 1.41, 3.15], [9.05, 7.86, 0.87], [1.58, 1.54, 5.28], [9.02, 4.64, 0.78], [2.05, 9.73, 7.97], [4.58, 2.55, 4.08], [7.72, 9.43, 6.68]], "O": [[10.51, 2.23, 6.16], [10.33, 5.17, 7.07], [0.95, 3.56, 4.58], [7.69, 6.36, 0.56], [0.33, 2.84, 8.59], [2.38, 1.97, 3.32], [8.06, 9.04, 10.38], [4.01, 10.44, 8.73], [6.05, 3.48, 4.78], [10.48, 4.84, 2.38], [1.23, 0.21, 9.54], [5.85, 10.5, 6.39], [0.7, 8.72, 7.3], [8.44, 4.05, 9.7], [5.62, 0.11, 0.12], [9.44, 8.38, 4.94], [9.07, 0.97, 9.22], [10.17, 3.02, 0.72], [7.85, 1.14, 1.31], [4.6, 8.43, 1.81], [0.08, 5.86, 4.8], [6.03, 0.88, 3.81], [4.63, 5.63, 6.06], [3.76, 1.26, 5.26], [6.13, 6.24, 3.49], [3.37, 10.09, 3.33], [1.52, 5.53, 9.3], [1.91, 0.86, 7.02], [4.11, 5.57, 8.86], [2.15, 6.73, 6.2], [0.12, 8.46, 10.26], [2.39, 4.15, 6.91], [8.88, 0.27, 6.74], [2.09, 3.6, 1.18], [0.91, 1.03, 1.5], [6.77, 8.76, 4.99], [0.98, 8.16, 3.43], [2.96, 3.12, 9.4], [3.44, 9.25, 6.56], [8.37, 3.09, 7.01], [8.57, 7.8, 7.25], [2.58, 8.35, 9.3], [5.03, 3.08, 7.71], [3.34, 1.08, 0.52], [6.63, 5.49, 8.11], [9.97, 9.42, 1.85], [2.26, 6.05, 3.45], [7.54, 4.04, 1.85], [4.97, 2.7, 2.27], [4.12, 7.94, 4.5], [2.37, 6.7, 0.94], [6.83, 9.58, 8.36], [5.34, 7.71, 10.1], [6.61, 1.55, 8.87], [10.1, 6.26, 0.25], [7.9, 5.5, 5.19], [3.5, 4.03, 4.45], [9.34, 6.98, 2.67], [8.72, 0.03, 3.74], [4.83, 5.32, 1.26], [0.74, 0.18, 4.45], [5.14, 7.81, 7.4], [2.26, 9.42, 1.26], [5.67, 3.41, 10.25], [7.35, 8.29, 2.26], [9.06, 2.75, 3.76]]}}, "density": {"method": "The volume that VASP's r²SCAN+rVV10 gave after the learned potential's quench.", "known_error": "It was 4% from the measured density (root mean square) in 45 oxide glasses and dense films.", "g_per_cm3": 6.23}, "thermal_conductivity": {"method": "Calculated by the harmonic theory of Allen and Feldman, in r²SCAN+rVV10 without spin, by our plane-wave PAW DFT code. That relaxed the cell's atoms again at its volume, to 0.003 eV/Å, and found its force constants by perturbation theory, at 500 eV and Γ. They were interpolated to 4×4×4 wavevectors, with the long-ranged forces of the Born charges. A mode's diffusivity sums its couplings to the others by the heat flux, and we gave that sum's delta function a Gaussian's standard deviation of 1.3 meV, which is four spacings of the lower half of the modes. The modes have Bose–Einstein statistics, and the structure is frozen at every temperature. Anharmonicity, the long free paths of sound waves, any electrons' heat and a film's interfaces are left out.", "known_error": "It usually reads low, and it failed its check on films. For about 55 bulk oxide glasses at room temperature, it gave a median 0.8 of the measured value, and 0.65 to 1.1 for eight in ten. About a quarter of those were measured as diffusivities, which we multiplied by our own heat capacities. For 19 oxide and nitride films the median was 0.8 too, but that range was 0.5 to 1.6, and it predicted the changes between one laboratory's films no better than assuming none. In–Zn and In–Ga–Zn oxides read 0.45 to 0.75, and no oxide of Hf or Zr could be checked. Other temperatures are nearly unchecked, and the cold values can be much lower still, as Si₃N₄'s was at 100 K.", "at_300_k_w_per_m_k": 0.888, "along_x_y_and_z_at_300_k_w_per_m_k": [0.866, 0.937, 0.861], "by_temperature_w_per_m_k": {"100 K": 0.381, "150 K": 0.563, "200 K": 0.704, "250 K": 0.81, "300 K": 0.888, "400 K": 0.989, "500 K": 1.05, "600 K": 1.08}}, "dielectric_response": {"method": "Perturbation theory in r²SCAN+rVV10 by our DFT code, on a shifted 2×2×2 mesh, with the ions' part from the harmonic modes at Γ. One soft mode can dominate that part in a cell.", "known_error": "These weren't themselves checked against measurements. In 356 oxide cells both constants were a median 2% above those of a method in VASP, whose static constant erred by about 25% against measured oxides. That one was 1.6 to 1.8 times too high for five of nine films with much La or Zr, and only 0.4 to 0.6 of the four highest measured constants, those of Nb₂O₅, SrTa₂O₆, LaLuO₃ and a bismuth borate.", "electronic_dielectric_constant": 4.2, "static_dielectric_constant": 17.6, "mean_born_charges_e": {"Al": 3.1, "Hf": 5.03, "Nb": 5.84, "O": -2.32}}, "run_times": ["r²SCAN+rVV10 relaxation, perturbation theory with a field and Allen–Feldman sums in our DFT code (100 atoms): 642 s on 16 vCPUs (AMD EPYC)."]}